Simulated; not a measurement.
{"formula": "Nb2NiSe5", "space_group": "Cmcm", "property": "optical response and colour of a metal", "method": {"name": "r²SCAN+rVV10", "program": "dft", "known_error": "In our tests on 21 metals, its reflectance near 633 nm missed the measured one by 4 percentage points in the median, but by 19 to 28 in copper, TiN and AuAl₂, and in an earlier test by 38 in VN."}, "notes": ["The spectrum is that of independent particles, without local fields or spin–orbit coupling. The free electrons' damping isn't calculated, but taken as 0.1 eV. The transitions between bands are smeared by 0.1 eV, and their lifetimes, which would smooth peaks and dips, are left out.", "A reflectance is a flat surface's at normal incidence, and the colour is that of its mirror reflection in daylight. They and ε are means over polarisations. The film is free-standing and has that mean ε, and the sunlight is AM1.5G. The sphere is far smaller than the wavelength, and a value for a range is a mean over photon energy. The dip is the lowest clear local minimum from 390 to 750 nm, and its place is only rough.", "Local fields would change ε most for light polarised perpendicular to its layers."], "caution": "Some of these results are doubtful; see the notes after them.", "structure": {"cell": {"a": 3.479, "b": 12.899, "c": 15.728}, "sites": [["Ni", "4c", 0, 0.2057, 0.25], ["Nb", "8f", 0, 0.2746, 0.6101], ["Se", "4c", 0, 0.8286, 0.25], ["Se", "8f", 0, 0.0849, 0.1413], ["Se", "8f", 0, 0.3572, 0.047]], "relaxed_in": "r²SCAN+rVV10", "starting_structure": "a guess, made by putting other elements into another crystal's structure, and relaxing or resizing it with learned potentials"}, "values": {"unscreened_plasma_energy_of_free_electrons_eV": null, "polarisation_of_plasmon_and_onset": "none, as they are those of the mean ε", "lowest_plasmon_eV": null, "interband_onset_eV": null, "reflectance_percent": {"450 nm": 38, "550 nm": 37, "633 nm": 43, "650 nm": 44}, "permittivity_at_633_nm": {"ε1": 3.3, "ε2": 12}, "dip_in_reflectance": {"wavelength_nm": 400, "reflectance_percent": 29}, "interband_ε2": {"0.5 eV": 16, "0.75 eV": 13, "1 eV": 8.9, "1.25 eV": 10, "1.5 eV": 12, "2 eV": 11, "3 eV": 5.8, "5 eV": 9.1}, "colour_CIELAB": {"L*": 69, "a*": 2, "b*": 2, "C*": 2}, "sunlight_absorbed_by_an_opaque_piece_percent": 60, "daylight_through_a_10_nm_film_percent": 39, "width_of_hyperbolic_range_eV": 0.12, "absorption_of_a_small_sphere_in_water_um2_per_um3": {"400 to 700 nm": 15, "700 to 1350 nm": 4.7}, "mean_interband_ε2_from_800_to_2500_nm": 11}, "ground_state": {"method": "r²SCAN+rVV10", "program": "dft", "energy_above_hull_meV_per_atom": 20, "magnetic_order": "none"}, "notes_on_the_results": {"notes": ["In this method it is a semimetal, whose few free carriers depend on how the Fermi level is smeared. Their plasma energy comes out about 1.1 eV (1.8 along a, 0.3 along b and 0.7 along c), which is too rough to count as a value, and the plasmon gets none either.", "Up to 8 eV, the mean ε₂ of the transitions between bands has local peaks of 19 at 1.7 eV and 11 at 4.6 eV. It is already over 1 at 0.3 eV, the lowest energy that is looked at, so no onset is given.", "At 633 nm, by axis, ε is 4.0 + 15i along a, 9.2 + 4.0i along b and −3.2 + 18i along c. Depending on the polarisation, it reflects 45% along a, 28% along b and 55% along c, a contrast of 27 points.", "Between 0.5 and 5 eV, a small sphere of it in water absorbs with its most prominent peak at 2.80 eV, where its cross-section for each volume is 25 μm² per μm³ and ε is 0.56 + 6.3i for the polarisation that absorbs most. By 5 eV that cross-section has risen further, to 51. The sphere's plasmon needs ε₁ near −3.5 and a small ε₂.", "From 0.3 eV, the lowest energy that is looked at, to 0.42 eV the crystal is hyperbolic: ε₁ is negative for one polarisation and positive for another, and in both larger in size than ε₂. The loss matters least at 0.32 eV, where ε is −86 + 58i along a, 11 + 4.8i along b and 18 + 17i along c. Its upper end is set by the negative ε₁, and just beyond it ε is −33 + 34i along a."]}, "run_times": {"this_property": ["r²SCAN+rVV10 single point with independent-particle optics (16 atoms, 240 k-points, 255 bands, k·p interpolation between the k-points): 94 s on 16 vCPUs (AMD EPYC)."]}}